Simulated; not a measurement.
{"conductor": "Ru (hcp)", "grain_boundary": "asymmetric 70° boundary (10 -6 -4 1)/(8 -6 -2 -9)", "guest": "C", "series": ["One C atom in each repeat of the asymmetric 70° boundary (10 -6 -4 1)/(8 -6 -2 -9) of Ru (hcp)"], "method_of_the_energies": "Plane-wave PAW DFT in our DFT code, at 0 K, without vibrations or spin–orbit coupling. The periodic cell has 238 atoms, and two boundaries about 16 Å apart, which an inversion makes alike. r²SCAN relaxed its atoms (to 0.015 eV/Å, on a coarser mesh, and without the program's test for saddles) and its third vector. The energies are single points on a mesh of 20 k-points in the whole zone, in a single layer along the normal, with a Gaussian smearing of 0.15 eV extrapolated to none, and with the search for lower electronic states on. Those in PBEsol and RPBE are on r²SCAN's structures, scaled evenly to each method's own bulk volume. The plane waves fade out smoothly around 540 eV in r²SCAN, 510 eV in PBEsol and 510 eV in RPBE. The segregation energy is the cost of moving the guest to the boundary from the perfect crystal, so a negative one favours the boundary. In the perfect crystal the guest has the lowest of 3 forms that r²SCAN relaxed, in holes that a learned potential proposed or in an atom's place. That cell is fixed, and has 144 sites and 66 k-points. Any of the host's atoms that are gained or lost count at the bulk's energy. The clean boundary has the same cutoffs and k-points.", "method_of_the_resistance": "Landauer transmission at zero bias between two semi-infinite perfect crystals, from plane-wave PAW DFT in our DFT code, in r²SCAN, PBEsol and LAK (the meta-GGA of Lebeda, Aschebrock and Kümmel), all on one structure. The junction's potential comes from a slab of 344 atoms, with about 15 Å or more of each crystal, k-points that span 38 Å or more, a Gaussian smearing of 0.1 eV and no search for lower electronic states. Each crystal's potential comes from a bulk run of its own. The plane waves fade out smoothly around 540 eV in r²SCAN, 510 eV in PBEsol and 570 eV in LAK. The conductance per area, G, is averaged over the electrons' energies at 300 K, with the atoms at rest, and is summed over 52 inequivalent k-points in r²SCAN, on a fixed mesh of 10×10. With G₁ and G₂ the perfect crystals' ballistic conductances, the specific resistance is 1/G − (1/G₁ + 1/G₂)/2, a formula that takes the arriving electrons' directions to be randomised. 1 fΩ m² is 10⁻¹⁵ Ω m². The junction is one boundary of the periodic cell, cut midway to the next on each side, and not relaxed again. The program's second, refined self-consistent run was left out.", "structure_found_by": "The clean boundary is the lowest that r²SCAN relaxed after a search on learned potentials. The learned potential PET-MAD relaxed one C atom in each of 152 of the boundary's holes, which gave 94 unlike sites that lie within 4 Å of its plane and beside a disturbed atom. This series takes that potential's three lowest, and others spread evenly over its ranks. This one was number 1 from the lowest, and r²SCAN relaxed it, with no annealing. The guests repeat with the cell.", "tests": "For three lone O and C atoms at such boundaries in Ru and Cu, finer meshes at the boundary changed the segregation energy by at most 0.025 eV (2.5%). A finer sum over k-points, with 15 Å of each crystal in place of 11, changed the added resistance by at most 3% of itself. Thicker grains weren't tested with a guest. Without one, grains about 1.7 times as thick changed the resistance by 7% in MoSi2, by 4% in Cu and by under 2% in seven other conductors. On 15 ordered grain boundaries in 11 conductors, 25 Å of each crystal in the slab changed the resistance by at most 0.5%. As a second code, SIESTA with TBtrans repeated 21 of our smaller general boundaries and faults in PBEsol, on the same structures and by the same formula. Of those, 9 had guests, and all were drawn at random. Our DFT code's whole resistance differed from SIESTA's by a median 0.9%, and by at most 19%.", "lab_check": "We found no usable measurement of what a known amount of an impurity adds to a boundary's resistance. On elemental metals' clean boundaries this method missed its lab check, as in earlier studies, since real polycrystals resisted up to several times as much. These energies haven't been compared with measurements.", "geometry": {"chosen": "At random, from the boundaries with unlike planes on the two sides that fit a small periodic cell, are turned by over 15° and lie over 10° from a symmetric one. It stands for a general boundary, but isn't a draw from a real film's.", "lower grain": {"plane": "(10 -6 -4 1)", "along_x": "[0 -1 1 -2]"}, "upper grain": {"plane": "(8 -6 -2 -9)", "along_x": "[-2 -5 7 0]"}, "disorientation_deg": 70, "that_smallest_equivalent_rotation's_axis_from_the_boundary's_normal_deg": 36, "largest_strain_of_either_grain_in_the_plane_percent": 0.14, "r²SCAN_lattice_constants_A": [2.704, 2.704, 4.262]}, "guests_per_nm2": 0.99, "segregation_energy_eV": {"r²SCAN": -1.53, "PBEsol": -1.63, "RPBE": -1.36}, "resistance": {"r²SCAN": {"specific_resistance_fOhm_m2": 0.737, "conductance_per_fOhm_m2": 0.7294, "perfect_crystal's_ballistic_conductance_per_fOhm_m2": {"lower grain": 1.48, "upper grain": 1.69}, "percent_of_channels_reflected": {"lower grain": 50.8, "upper grain": 56.7}, "percent_that_must_reflect_for_want_of_a_channel_at_the_same_wavevector_of_this_cell": {"lower grain": 0.0, "upper grain": 12.0}, "change_in_the_resistance_on_every_other_k_point_percent": 0.2}, "PBEsol": {"specific_resistance_fOhm_m2": 0.738, "conductance_per_fOhm_m2": 0.7274, "perfect_crystal's_ballistic_conductance_per_fOhm_m2": {"lower grain": 1.48, "upper grain": 1.68}, "percent_of_channels_reflected": {"lower grain": 50.7, "upper grain": 56.7}, "percent_that_must_reflect_for_want_of_a_channel_at_the_same_wavevector_of_this_cell": {"lower grain": 0.0, "upper grain": 13.0}, "change_in_the_resistance_on_every_other_k_point_percent": -0.2}, "LAK": {"specific_resistance_fOhm_m2": 0.746, "conductance_per_fOhm_m2": 0.7254, "perfect_crystal's_ballistic_conductance_per_fOhm_m2": {"lower grain": 1.48, "upper grain": 1.69}, "percent_of_channels_reflected": {"lower grain": 51.2, "upper grain": 57.0}, "percent_that_must_reflect_for_want_of_a_channel_at_the_same_wavevector_of_this_cell": {"lower grain": 0.0, "upper grain": 12.0}, "change_in_the_resistance_on_every_other_k_point_percent": 0.2}}, "its_range_across_methods_as_percent_of_their_mean": 1.1, "resistivity_that_one_such_boundary_across_a_line_every_10_nm_would_add_uOhm_cm": {"r²SCAN": 7.37, "PBEsol": 7.38, "LAK": 7.46}, "the_clean_boundary": {"r²SCAN_energy_J_m2": 2.21, "specific_resistance_fOhm_m2": {"r²SCAN": 0.76, "PBEsol": 0.763, "LAK": 0.765}}, "added_resistance": {"fOhm_m2": {"r²SCAN": -0.022, "PBEsol": -0.025, "LAK": -0.019}, "as_percent_of_the_clean": {"r²SCAN": -2.9, "PBEsol": -3.2, "LAK": -2.5}, "agreement": "Every method has the resistance fall.", "fOhm_m2_on_every_other_k_point": {"r²SCAN": -0.024, "PBEsol": -0.026, "LAK": -0.021}}, "the_boundary": {"about": "In r²SCAN, against the perfect crystal with as many atoms. An atom is disturbed if its dozen or so nearest neighbours lie, as a root mean square, over 0.26 Å from their places on either side. Those counts, the distances and the holes are of the host's atoms alone. A guest's neighbours reach to 1.25 times its shortest bond to another element, allowing for the atoms' sizes.", "guests": [{"height_over_the_boundary's_plane_A": 1.0, "neighbours_A": [["Ru", 2.03], ["Ru", 2.08], ["Ru", 2.13], ["Ru", 2.13], ["Ru", 2.15], ["Ru", 2.29]], "Voronoi_volume_A3": 9.7, "Bader_charge_e": -0.83}], "the_guest_in_the_bulk": {"sort": "an added atom", "neighbours_A": [["Ru", 2.0], ["Ru", 2.0], ["Ru", 2.0], ["Ru", 2.0], ["Ru", 2.0], ["Ru", 2.0]], "Voronoi_volume_A3": 8.0, "Bader_charge_e": -0.9}, "farthest_that_a_host_atom_moved_A": 0.16, "with_the_guests": {"repeat's_area_A2": 100.7, "excess_volume_A3_per_A2": 0.31, "disturbed_atoms_per_nm2": 37.7, "thickness_of_their_layer_A": 6.8, "change_in_pairs_within_3.24_A_per_nm2": {"Ru–Ru": -16.9}, "shortest_distances_A": {"Ru–Ru": {"here": 2.39, "in_the_bulk": 2.64}}, "roomiest_hole's_distance_to_its_atoms_A": {"here": 2.1, "in_the_bulk": 1.89}}, "clean": {"repeat's_area_A2": 100.7, "excess_volume_A3_per_A2": 0.29, "disturbed_atoms_per_nm2": 38.7, "thickness_of_their_layer_A": 6.9, "change_in_pairs_within_3.24_A_per_nm2": {"Ru–Ru": -16.9}, "shortest_distances_A": {"Ru–Ru": {"here": 2.39, "in_the_bulk": 2.64}}, "roomiest_hole's_distance_to_its_atoms_A": {"here": 2.11, "in_the_bulk": 1.89}}}, "structure": {"repeat_in_the_plane_A": [[9.7382, 0.0, 0.0], [4.1066, 10.3436, 0.0]], "lower_crystal": {"fills_the_heights_below_A": -0.134, "vectors_A": [[-9.7382, 0.0, 0.0], [-4.1066, -10.3436, 0.0], [-3.7427, -2.0334, 0.2681]], "atoms_A": [["Ru", 5.054, 1.687, -1.586], ["Ru", 3.558, 0.169, -0.022]]}, "atoms_between_A": [["Ru", 3.566, 0.165, -0.025], ["Ru", 10.279, 10.178, 0.025], ["Ru", 3.913, 8.487, 0.291], ["Ru", 6.547, 8.132, 0.322], ["Ru", 9.915, 6.445, 0.534], ["Ru", 2.803, 6.114, 0.569], ["Ru", 6.176, 4.417, 0.782], ["Ru", 8.796, 4.067, 0.8], ["Ru", 2.446, 2.374, 1.022], ["Ru", 5.06, 2.042, 1.082], ["Ru", 8.415, 0.347, 1.309], ["Ru", 1.318, 0.01, 1.35], ["Ru", 8.787, 8.667, 1.615], ["Ru", 11.405, 8.323, 1.66], ["Ru", 5.032, 6.628, 1.898], ["Ru", 7.655, 6.284, 1.923], ["Ru", 11.059, 4.582, 2.091], ["Ru", 3.933, 4.249, 2.144], ["Ru", 9.94, 2.192, 2.392], ["Ru", 7.305, 2.545, 2.399], ["Ru", 3.552, 0.506, 2.669], ["Ru", 6.161, 0.191, 2.711], ["Ru", 3.912, 8.858, 2.926], ["Ru", 6.513, 8.496, 2.987], ["Ru", 9.934, 6.791, 3.194], ["Ru", 2.795, 6.502, 3.268], ["Ru", 8.815, 4.409, 3.423], ["Ru", 6.181, 4.767, 3.49], ["Ru", 2.447, 2.701, 3.724], ["Ru", 5.058, 2.388, 3.741], ["Ru", 8.393, 0.697, 3.937], ["Ru", 1.334, 0.337, 4.023], ["Ru", 8.835, 8.997, 4.245], ["Ru", 11.394, 8.688, 4.4], ["Ru", 7.654, 6.647, 4.545], ["Ru", 5.04, 7.053, 4.632], ["Ru", 11.007, 4.918, 4.747], ["Ru", 3.931, 4.64, 4.756], ["Ru", 9.96, 2.544, 4.973], ["Ru", 7.286, 2.897, 5.071], ["Ru", 3.586, 0.816, 5.373], ["Ru", 6.177, 0.501, 5.501], ["Ru", 12.349, 6.805, 5.948], ["Ru", 8.762, 4.808, 5.962], ["Ru", 6.908, 8.724, 5.972], ["Ru", 9.802, 7.228, 6.019], ["Ru", 6.147, 5.257, 6.231], ["Ru", 5.001, 2.862, 6.258], ["Ru", 8.682, 0.341, 6.413], ["Ru", 2.341, 2.943, 6.48], ["Ru", 1.423, 0.425, 6.628], ["Ru", 4.346, 8.535, 6.689], ["Ru", 3.679, 5.0, 7.184], ["Ru", 11.446, 8.814, 7.3], ["Ru", 9.5, 2.554, 7.376], ["Ru", 10.813, 5.006, 7.417], ["Ru", 6.954, 1.954, 7.686], ["Ru", 7.662, 6.946, 7.798], ["C", 9.701, 7.522, 8.026], ["Ru", 8.739, 9.367, 8.046], ["Ru", 7.921, 4.373, 8.161], ["Ru", 4.198, 1.671, 8.222], ["Ru", 5.101, 6.655, 8.482], ["Ru", 6.171, 9.021, 8.524], ["Ru", 5.473, 3.989, 8.596], ["Ru", 1.621, 1.406, 8.832], ["Ru", 12.188, 6.35, 9.03], ["Ru", 2.732, 3.682, 9.094], ["Ru", 8.771, 0.963, 9.26], ["Ru", 3.55, 8.693, 9.261], ["Ru", 9.515, 5.974, 9.502], ["Ru", 9.917, 3.358, 9.705], ["Ru", 6.131, 0.584, 9.748], ["Ru", 10.63, 8.343, 9.761], ["Ru", 6.879, 5.591, 10.118], ["Ru", 7.274, 2.903, 10.189], ["Ru", 3.524, 0.175, 10.288], ["Ru", 7.992, 7.971, 10.324], ["Ru", 4.276, 5.227, 10.6], ["Ru", 4.646, 2.552, 10.674], ["Ru", 5.026, 10.201, 10.837], ["Ru", 5.395, 7.609, 10.902], ["Ru", 11.414, 4.88, 11.162], ["Ru", 2.049, 2.222, 11.266], ["Ru", 12.135, 9.829, 11.394], ["Ru", 12.515, 7.251, 11.447], ["Ru", 8.764, 4.478, 11.718], ["Ru", 9.158, 1.839, 11.745], ["Ru", 9.502, 9.459, 11.93], ["Ru", 9.886, 6.862, 11.973], ["Ru", 6.15, 4.109, 12.235], ["Ru", 6.516, 1.462, 12.258], ["Ru", 6.892, 9.096, 12.463], ["Ru", 7.275, 6.495, 12.528], ["Ru", 3.539, 3.743, 12.766], ["Ru", 3.909, 1.116, 12.805], ["Ru", 4.268, 8.736, 13.023], ["Ru", 4.651, 6.127, 13.052], ["Ru", 10.639, 3.378, 13.302], ["Ru", 1.283, 0.748, 13.338], ["Ru", 11.384, 8.367, 13.55], ["Ru", 11.765, 5.755, 13.598], ["Ru", 8.022, 2.999, 13.822], ["Ru", 8.401, 0.378, 13.873], ["Ru", 8.769, 7.996, 14.089], ["Ru", 9.148, 5.39, 14.142], ["Ru", 5.401, 2.633, 14.369], ["Ru", 5.779, 0.014, 14.404], ["Ru", 6.145, 7.632, 14.624], ["Ru", 6.52, 5.014, 14.673], ["Ru", 2.782, 2.268, 14.897], ["Ru", 7.264, 9.987, 14.938], ["Ru", 3.527, 7.255, 15.159], ["Ru", 3.903, 4.645, 15.21], ["Ru", 9.895, 1.896, 15.437], ["Ru", 4.643, 9.628, 15.479], ["Ru", 10.641, 6.892, 15.699], ["Ru", 11.017, 4.277, 15.744], ["Ru", 7.275, 1.529, 15.974], ["Ru", 11.76, 9.255, 16.016]], "upper_crystal": {"fills_the_heights_above_A": 16.124, "vectors_A": [[-9.7382, 0.0, 0.0], [-4.1066, -10.3436, 0.0], [0.7426, 4.988, 0.2679]], "atoms_A": [["Ru", 8.018, 6.52, 16.236], ["Ru", 8.396, 3.904, 16.28]]}}, "run_times": ["relaxations of the guest in the boundary's holes, on the learned potential PET-MAD (238 atoms): 542 s on 32 vCPUs (AMD EPYC).", "r²SCAN relaxation of the boundary with its guest, in our DFT code (238 atoms): 25 s on one H200.", "r²SCAN single points of the grains' perfect crystals, in our DFT code, 2 runs (2 atoms): 10 to 12 s each on one H200.", "r²SCAN relaxation of the clean boundary, in our DFT code (236 atoms): 16 s on one H200.", "relaxations of the guest in the perfect crystal's holes, on the learned potential PET-MAD (145 atoms): 63 s on 16 vCPUs (Intel Xeon).", "r²SCAN relaxation of the guest in the perfect crystal, in our DFT code, 3 runs (144 to 145 atoms): 190 to 307 s each on 16 vCPUs (AMD EPYC).", "r²SCAN single point of the perfect supercell, in our DFT code (144 atoms): 56 s on 16 vCPUs (AMD EPYC).", "r²SCAN single point of the guest in the perfect crystal, in our DFT code (145 atoms): 96 s on one H200.", "r²SCAN single point of the perfect supercell, in our DFT code (144 atoms): 72 s on one H200.", "PBEsol relaxation of the bulk, in our DFT code (2 atoms): 8 s on 16 vCPUs (AMD EPYC).", "PBEsol single point of the guest in the perfect crystal, in our DFT code (145 atoms): 54 s on one H200.", "PBEsol single point of the perfect supercell, in our DFT code (144 atoms): 40 s on one H200.", "RPBE relaxation of the bulk, in our DFT code (2 atoms): 9 s on 16 vCPUs (AMD EPYC).", "RPBE single point of the guest in the perfect crystal, in our DFT code (145 atoms): 67 s on one H200.", "RPBE single point of the perfect supercell, in our DFT code (144 atoms): 44 s on one H200.", "r²SCAN single point of the bicrystal with its guests, in our DFT code (238 atoms): 92 s on one H200.", "PBEsol single point of the bicrystal with its guests, in our DFT code (238 atoms): 52 s on one H200.", "PBEsol single points of the grains' perfect crystals, in our DFT code (2 atoms): 13 s on one H200.", "RPBE single point of the bicrystal with its guests, in our DFT code (238 atoms): 50 s on one H200.", "RPBE single points of the grains' perfect crystals, in our DFT code (2 atoms): 9 s on one H200.", "r²SCAN single point of the bicrystal, in our DFT code (236 atoms): 90 s on one H200.", "PBEsol single point of the bicrystal, in our DFT code (236 atoms): 50 s on one H200.", "RPBE single point of the bicrystal, in our DFT code (236 atoms): 46 s on one H200.", "r²SCAN transmission in our DFT code, 2 runs (343 to 344 atoms): 297 to 320 s each on one H200.", "PBEsol transmission in our DFT code, 2 runs (343 to 344 atoms): 279 to 292 s each on one H200.", "LAK transmission in our DFT code, 2 runs (343 to 344 atoms): 324 to 339 s each on one H200.", "r²SCAN relaxation of the boundary with its guests taken out again, in our DFT code (236 atoms): 19 s on one H100."]}